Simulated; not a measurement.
{"formula": "Ba2PtCu6Ga", "space_group": "R-3m", "property": "relaxed structure and formation energy", "method": {"name": "r²SCAN", "program": "dft", "known_error": "On alloys and other crystals with few anions or none in our tests, it missed measured formation enthalpies by 0.05 eV per atom and volumes by 1.5% on average. Its competing phases and elements may have used any of our builds. Put on one zero, their energies agreed within 0.13 meV per atom in nine of ten, but about one magnetic run in fifty ended in another state."}, "notes": ["A learned potential took the relaxation's first steps, and DFT finished it. No distortion of lower symmetry was looked for, except any that an order of spins or orbitals brings, so the crystal may be unstable against one.", "The values with spin–orbit coupling rest on a further run, with no atom moved. All the others leave it out.", "The hull is built from a list of measured and predicted phases of these elements, in the same method. Most of those were relaxed by a learned potential and then loosely by DFT, which in a few left the potential's cell as it was.", "In our tests the cohesive energies of 22 transition metals missed by 0.4 eV per atom on average, and a compound carries its elements' errors in proportion.", "The states at the Fermi level are averaged over about 0.1 eV.", "The formation energy is relative to bcc Ba, fcc Pt, fcc Cu and α-Ga.", "Our list of phases has no other structure of this formula, so none was compared."], "values": {"formation_energy_eV_per_atom": -0.205, "energy_above_hull_meV_per_atom": 93, "cohesive_energy_eV_per_atom": 3.8, "band_gap_eV": 0.0, "states_at_fermi_level_per_eV_per_atom": 0.36, "unenhanced_sommerfeld_coefficient_mJ_per_K2_per_mol_of_atoms": 0.84, "density_g_per_cm3": 7.72, "volume_Å3_per_atom": 19.81, "magnetic_order": "none", "formation_energy_with_spin_orbit_eV_per_atom": -0.2, "band_gap_with_spin_orbit_eV": 0.0, "states_at_fermi_level_with_spin_orbit_per_eV_per_atom": 0.37, "dimensions_of_bonding": 3, "is_polar": false, "nearest_neighbours_Å": {"Cu–Ga": 2.35, "Pt–Cu": 2.54, "Ba–Cu": 3.25}, "neighbours": {"Ba": "12 Cu (3 at 3.25, 6 at 3.46 and 3 at 3.61 Å), 1 Ga at 3.61 Å, 3 Pt at 3.71 Å and 3 Ba at 3.92 Å", "Pt": "6 Cu at 2.54 Å and 6 Ba at 3.71 Å [icosahedron]", "Cu": "1 Ga at 2.35 Å, 4 Cu (2 at 2.44 and 2 at 2.71 Å), 1 Pt at 2.54 Å and 4 Ba (1 at 3.25, 2 at 3.46 and 1 at 3.61 Å)", "Ga": "6 Cu at 2.35 Å and 2 Ba at 3.61 Å"}, "lowest_mixture_of_other_formulas": [{"formula": "Cu", "share_of_atoms": 0.55}, {"formula": "Ba2Pt", "space_group": "R-3m", "share_of_atoms": 0.15, "formation_energy_eV_per_atom": -0.723, "structure_is_from": "Alexandria"}, {"formula": "BaCuGa", "space_group": "P2_13", "share_of_atoms": 0.15, "formation_energy_eV_per_atom": -0.341, "structure_is_from": "Alexandria"}, {"formula": "BaPtGa", "space_group": "P2_13", "share_of_atoms": 0.15, "formation_energy_eV_per_atom": -0.92, "structure_is_from": "OQMD"}], "energy_above_that_mixture_meV_per_atom": 93}, "structure": {"cell": {"a": 6.296, "c": 17.314}, "sites": [["Ba", "6c", 0, 0, 0.2912], ["Pt", "3a", 0, 0, 0], ["Cu", "18h", 0.1294, 0.8706, 0.1222], ["Ga", "3b", 0, 0, 0.5]], "relaxed_in": "r²SCAN", "before_relaxation": {"source": "a calculated one from the Alexandria database", "space_group": "R-3m", "cell": {"a": 6.375, "c": 17.512}, "sites": [["Ba", "6c", 0, 0, 0.2907], ["Pt", "3a", 0, 0, 0], ["Cu", "18h", 0.1299, 0.8701, 0.1215], ["Ga", "3b", 0, 0, 0.5]]}}, "notes_on_the_results": {"notes": ["No lower state came from starting with parallel spins."]}, "run_times": {"relaxation_and_ground_state": ["The learned potential PET-MAD, first guess at the structure, which DFT may not use (10 atoms): 15 s on 4 vCPUs (AMD EPYC).", "r²SCAN single point, 5 runs (10 atoms): from 16 s (4×4×4 k-mesh, spin-polarised) to 32 s (196 k-points, spin-polarised, light settings) on 4 vCPUs (Intel Xeon), summing to 2.0 min.", "r²SCAN relaxation (10 atoms, 6×6×6 k-mesh, 4 steps): 9 s on 16 vCPUs (Intel Xeon).", "r²SCAN single point with band energies (10 atoms, 245 k-points, bands at 162 k-points): 18 s on 16 vCPUs (Intel Xeon).", "r²SCAN single point with density of states (10 atoms, 100 k-points, 800-point k-mesh for the density of states): 43 s on 4 vCPUs (Intel Xeon).", "r²SCAN+SOC single point with density of states (10 atoms, 100 k-points, 800-point k-mesh for the density of states): 20 s on 16 vCPUs (AMD EPYC).", "Together these used 24 vCPU-minutes."]}}